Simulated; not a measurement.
{"step": "CH3C(CH2)CH2* → tmm* + H*", "abbreviations": {"tmm": "trimethylenemethane, C4H6"}, "face": "θ-CuAl₂(001)", "about": "Part of a network of reactions for the thermal atomic layer deposition of CuAl2 on itself. The slab was cut from the crystal at rev-vdW-DF2's lattice (a = 6.044, c = 4.870 Å), and is 7.1 Å thick, with its lowest 55% of atoms held and Al outermost. In rev-vdW-DF2 it had the lowest surface energy of 29 endings of 9 low-index faces that aren't polar, each in its smallest cell, at chemical potentials midway between those of the film's equilibria with its two neighbouring solids. In rev-vdW-DF2's tests of this slab with Cl, CO and an adatom, a finer k-mesh than the energies' moved an energy of adsorption by up to 0.07 eV (5.8%), a wider cell (where the site was the same) by 0.02 eV (1.8%), and more held layers by 0.10 eV (8.0%), where the percentages are of those energies' mean size. The film is taken to be this form of the crystal, though it may grow in another, or be amorphous.", "method": "Plane-wave PAW DFT in our DFT code. rev-vdW-DF2 made the structures and vibrations, from starts that learned potentials proposed, and r²SCAN+rVV10, optB88-vdW and RPBE are single points on those structures. optB88-vdW is close kin to rev-vdW-DF2, so their agreement shows little, and RPBE has no dispersion, so it binds large fragments too weakly. A star marks what is adsorbed. Each fragment is alone in its cell on a clean face, where a film that grows is crowded and rough. Energies are electronic, with no zero-point energy unless they say so. The slab is Al64Cu24, with its lowest 48 atoms held, in a cell of 1.46 nm² by 25 Å, with a dipole correction. Its k-mesh is 3×3 for structures and 3×3 for energies, which are extrapolated from a Gaussian smearing of 0.2 eV. Each energy had a search for lower electronic states. rev-vdW-DF2's also tested for a magnet, and the other methods have spin only where it found one. Wavenumbers are with the slab held still, so by the reduced mass the stretch of a bond to one of its atoms is too low, by up to about half where that atom is much the lighter. Reactants and products are each at their lowest found, and apart, from runs that aren't among those timed here. Atoms count as bonded within 1.22 times the sum of their covalent radii plus 0.1 Å, and hollows of different stacking aren't told apart.", "search": "The learned potential PET-MAD began 18 scans and 40 guesses with the bonds half made, and refined the lowest, which it also tried at 24 other places. Another learned potential climbed from 32 copies of the lowest tops. DFT tried 4 of the lowest paths, and a lower one may exist. Moves between sites and conformers are taken to be faster than the step. One calculator jumped between all these structures, which is the likely cause of any warning on its trajectory's energy.", "known_errors": ["Against 15 barriers of small molecules on Ru, Rh, Ir and NiAl, derived from measurements (three are those of functionals that match molecular beams, one of them RPBE), the mean absolute error was 0.41 eV (46% of the mean size) in rev-vdW-DF2, 0.50 (55%) in r²SCAN+rVV10, 0.35 (39%) in optB88-vdW and 0.16 (18%) in RPBE. On average rev-vdW-DF2 put the 7 from the gas 0.56 eV (77%) too low, the 5 splittings on the surface 0.29 eV (31%) too low and the 3 recombinations 0.28 eV (22%) too high. In rev-vdW-DF2, 29 differences between them of over 0.2 eV (0.87 on average) were 58% off, and 86% had the right sign. So rev-vdW-DF2 missed our pass mark (0.2 eV and 25%, with differences under 50% off and 85% right in sign). RPBE met it. Trends between faces are barely tested. No measured case had a halogen, a precursor or a large ligand, or was on Mo or a silicide.", "A random 162 steps were searched again on PET-MAD alone, about three times as hard and from another seed. In rev-vdW-DF2 its top was over 0.1 eV lower (about 14% of a typical barrier) in 24, and that much higher in 11. Only 10 of the lower ones were converged saddles that lead to the products, and those were at most 0.5 eV lower.", "As a test of the program alone, VASP made r²SCAN+rVV10 single points on the same structures for 1099 steps of smaller fragments without spin. Its barriers differed from our DFT code's by a mean 0.004 eV (0.6% of their mean size), and by at most 0.03."], "outcome": "The top is a saddle that was converged on DFT's forces, with a negative curvature along its mode. DFT relaxations from its two sides gave the structures before and after it. Those could stop at 0.05 eV/Å, so either may be a shelf and no true minimum.", "top_above_the_reactants_eV": {"rev-vdW-DF2": 1.03, "r²SCAN+rVV10": 1.14, "optB88-vdW": 1.03, "RPBE": 0.96, "range": "0.18 eV, 17% of their mean size (0.11 eV without RPBE)"}, "reaction_energy_eV": {"rev-vdW-DF2": -0.2, "r²SCAN+rVV10": -0.27, "optB88-vdW": -0.24, "RPBE": -0.19, "range": "0.08 eV, 36% of their mean size (0.07 eV without RPBE)", "signs": "agree"}, "rates": {"about": "By transition-state theory, at kT/h over the highest in free energy of the top and the two sides, with no tunnelling, diffusion or count of equivalent paths. Where two fragments meet, a constant is per site, and is to be multiplied by both coverages. The adsorbate's atoms vibrate harmonically on a rigid slab, with imaginary modes and those under 50 cm⁻¹ raised to that, which understates the entropy of what is loosely bound.", "°C": [200, 300, 400], "forward": {"rev-vdW-DF2_zero_point_change_to_the_top_eV": -0.14, "rev-vdW-DF2_prefactor_over_the_top_at_300_°C_per_s": "1.4e+13", "log10_rate_constant_per_s": {"rev-vdW-DF2": [3.6, 5.3, 6.6], "r²SCAN+rVV10": [2.4, 4.4, 5.7], "optB88-vdW": [3.6, 5.3, 6.5], "RPBE": [4.3, 5.9, 7.0], "range": [1.9, 1.5, 1.3], "range_without_RPBE": [1.2, 0.9, 0.9]}}, "backward": {"rev-vdW-DF2_zero_point_change_to_the_top_eV": -0.05, "rev-vdW-DF2_prefactor_over_the_top_at_300_°C_per_s": "1.1e+13", "log10_rate_constant_per_s": {"rev-vdW-DF2": [0.4, 2.7, 4.2], "r²SCAN+rVV10": [-1.5, 1.0, 2.9], "optB88-vdW": [-0.1, 2.3, 3.9], "RPBE": [1.2, 3.3, 4.8], "range": [2.7, 2.3, 1.9], "range_without_RPBE": [1.9, 1.7, 1.3]}}}, "in_rev-vdW-DF2": {"apart": {"CH3C(CH2)CH2*": "C to 1 Al (×3)", "tmm*": "C to 1 Al (×3)", "H*": "H to 1 Al"}, "along_the_path": {"before": {"eV_against_the_top_on_the_structures_mesh": -0.95, "parting_C8–H10_Å": 1.1, "bonded": "C to 1 Al (×2)"}, "top": {"eV_against_the_top_on_the_structures_mesh": 0.0, "parting_C8–H10_Å": 1.8, "bonded": "C to 1 Al (×2); H to 1 Al"}, "after": {"eV_against_the_top_on_the_structures_mesh": -1.07, "parting_C8–H10_Å": 2.74, "bonded": "C to 1 Al (×3); H to 2 Al"}}, "at_the_top": {"bonds_to_the_slab_Å": {"C1–Al(s)": [2.08], "C5–Al(s)": [2.08], "H10–Al(s)": [1.68]}, "own_bonds_Å": {"C1–C4": 1.47, "C4–C5": 1.46, "C4–C8": 1.38}, "bader_charge_e": -1.67, "bader_charges_e": {"C1": -0.57, "C4": 0.02, "C5": -0.56, "C8": -0.08}, "work_function_eV": {"clean": 4.06, "with_it": 4.09}, "largest_move_of_a_slab_atom_Å": 0.54, "wavenumbers_cm-1": "382i 96 105 123 269 343 366 397 452 571 628 656 704 747 803 875 924 977 985 1026 1076 1184 1288 1380 1400 1430 1540 2926 2951 2997 3015 3044 3130", "structure_Å": "C1 0.00 0.00 2.46; H2 -0.29 0.94 2.96; H3 1.07 -0.18 2.63; C4 -0.84 -1.14 2.85; C5 -0.42 -2.48 2.43; H6 -0.99 -3.29 2.89; H7 0.66 -2.66 2.56; C8 -2.13 -0.94 3.27; H9 -2.49 0.06 3.53; H10 -2.55 -0.99 1.53; H11 -2.77 -1.78 3.54; Al(s) 0.08 0.44 0.43; Al(s) -0.62 -2.64 0.36; Al(s) -2.77 -0.56 -0.09"}}, "run_times": ["a search for a fragment's poses with the learned potential PET-MAD (99 atoms): 400 s on 16 vCPUs (AMD EPYC).", "a search for a step's saddles with the learned potential PET-MAD (99 atoms): 1,577 s on 16 vCPUs (Intel Xeon).", "rev-vdW-DF2 search for a saddle and its ends in our DFT code, with the learned potential PET-MAD choosing the steps, 2 runs (99 atoms): 1,157 to 1,194 s each on 16 vCPUs (AMD EPYC, Intel Xeon).", "rev-vdW-DF2 relaxation of a slab in our DFT code (88 atoms): 45 s on 16 vCPUs (AMD EPYC).", "rev-vdW-DF2 single point on a slab in our DFT code, with a search for lower electronic states, 3 runs (88 to 99 atoms): 29 to 357 s each on 16 vCPUs (AMD EPYC, Intel Xeon).", "r²SCAN+rVV10 single point on a slab in our DFT code, with a search for lower electronic states, 2 runs (88 to 99 atoms): 112 to 225 s each on 16 vCPUs (AMD EPYC, Intel Xeon).", "optB88-vdW single point on a slab in our DFT code, with a search for lower electronic states, 2 runs (88 to 99 atoms): 32 to 208 s each on 16 vCPUs (AMD EPYC, Intel Xeon).", "RPBE single point on a slab in our DFT code, with a search for lower electronic states, 2 runs (88 to 99 atoms): 30 to 34 s each on 16 vCPUs (AMD EPYC).", "searches for saddles and their ends with a learned potential, and not DFT (99 atoms): 15 s on one shared H100.", "rev-vdW-DF2 force constants of an adsorbate by finite differences in our DFT code, 2 runs (99 atoms): 1,047 to 1,244 s each on 16 vCPUs (Intel Xeon)."]}